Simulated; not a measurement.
{"formula": "Cs2GaF5", "space_group": "P4/mmm", "property": "relaxed structure and formation energy", "method": {"name": "r²SCAN", "program": "dft", "known_error": "On oxides and halides in our tests, it missed measured formation enthalpies by 0.07 eV per atom and volumes by 1% on average. Its competing phases and elements may have used any of our builds. Put on one zero, their energies agreed within 0.13 meV per atom in nine of ten, but about one magnetic run in fifty ended in another state."}, "notes": ["A learned potential took the relaxation's first steps, and DFT finished it. No distortion of lower symmetry was looked for, except any that an order of spins or orbitals brings, so the crystal may be unstable against one.", "The hull is built from a list of measured and predicted phases of these elements, in the same method. Most of those were relaxed by a learned potential and then loosely by DFT, which in a few left the potential's cell as it was.", "A label such as F1 counts that element's sites, in the structure's order.", "The formation energy is relative to bcc Cs, α-Ga and F₂ molecules.", "Our list of phases has no other structure of this formula, so none was compared.", "The gap of a halide in r²SCAN is typically 25 to 35% too narrow, by our tests."], "structure": {"cell": {"a": 6.572, "c": 3.991}, "sites": [["Cs", "2e", 0, 0.5, 0.5], ["Ga", "1a", 0, 0, 0], ["F", "1b", 0, 0, 0.5], ["F", "4j", 0.2012, 0.2012, 0]], "relaxed_in": "r²SCAN", "before_relaxation": {"source": "a calculated one, made by putting other elements into a structure from the Materials Project or the Crystallography Open Database and relaxing it with the learned potential PET-OMat", "space_group": "P4/mmm", "cell": {"a": 6.675, "c": 4.083}, "sites": [["Cs", "2e", 0, 0.5, 0.5], ["Ga", "1a", 0, 0, 0], ["F", "1b", 0, 0, 0.5], ["F", "4j", 0.2018, 0.2018, 0]]}}, "values": {"formation_energy_eV_per_atom": -3.054, "energy_above_hull_meV_per_atom": 0, "cohesive_energy_eV_per_atom": 4.13, "band_gap_eV": 6.51, "gap_is_direct": false, "least_direct_gap_eV": 6.64, "density_g_per_cm3": 4.15, "volume_Å3_per_atom": 21.55, "magnetic_order": "none", "dimensions_of_bonding": 3, "is_polar": false, "nearest_neighbours_Å": {"Ga–F": 1.87, "Cs–F": 3.1}, "neighbours": {"Cs": "10 F (8 at 3.10 and 2 at 3.29 Å)", "Ga": "6 F (4 at 1.87 and 2 at 2.00 Å) [GaF₆ octahedron]", "F1": "2 Ga at 2.00 Å (180° apart) and 4 Cs at 3.29 Å", "F2": "1 Ga at 1.87 Å and 4 Cs at 3.10 Å"}, "shortest_distances_of_other_pairs_Å": {"Cs–Ga": 3.84, "Cs–Cs": 3.99, "Ga–Ga": 3.99}, "lowest_mixture_of_other_formulas": [{"formula": "Cs3Ga2F9", "space_group": "P6_3/mmc", "share_of_atoms": 0.583, "formation_energy_eV_per_atom": -3.048, "structure_is_by_analogy": true}, {"formula": "Cs3GaF6", "space_group": "I4/m", "share_of_atoms": 0.417, "formation_energy_eV_per_atom": -3.05, "structure_is_by_analogy": true}], "energy_above_that_mixture_meV_per_atom": -5}, "notes_on_the_results": {"notes": ["Through its 6 F, Ga shares corners with 2 Ga (Ga–F–Ga 180°). That count leaves out Cs.", "The relaxed crystal is itself among the listed phases, one from OQMD.", "No moments survive from a start with parallel spins.", "The band gap is indirect, from M to Γ. The least direct gap lies at Γ."]}, "run_times": {"relaxation_and_ground_state": ["r²SCAN single point, 2 runs (8 atoms): 6 s (48 k-points, spin-polarised) and 6 s (216 k-points) on 4 vCPUs (AMD EPYC).", "r²SCAN relaxation (8 atoms, 48 k-points, 5 steps): 7 s on 4 vCPUs (AMD EPYC).", "r²SCAN single point with band energies, 3 runs (8 atoms, 48 k-points): from 5 s (bands at 13 k-points) to 8 s (bands at 60 k-points) on 4 vCPUs (AMD EPYC), summing to 19 s.", "Together these used 2.5 vCPU-minutes."]}}